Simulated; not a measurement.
{"material": "amorphous Si₅₅Al₄₀Ti₅ oxide", "family": "silicate glasses and oxynitrides", "design": {"base": "Si", "second": "Al", "second_percent": 40, "third": "Ti", "third_percent": 5, "fourth": null, "fourth_percent": 0, "nitrogen": 0}, "nominal_atomic_percent": {"Al": 14.29, "O": 64.29, "Si": 19.64, "Ti": 1.79}, "method": "The learned potential PET-MAD-S 1.6 cooled 6 melts of about 98 atoms (starting temperature 3600 to 4200 K) at 79 to 93 K/ps, with its pressure corrected to DFT's, to 45% of their starting temperature, and then to 300 K in a few ps. r²SCAN+rVV10 then relaxed each glass's atoms and volume at 0 K. Springs kept the hot anions from pairing. So fast a quench leaves more disorder than a real glass has, and the composition may really crystallise or unmix. VASP then calculated the cells in r²SCAN+rVV10 at one k-point, without spin. A cell counts as relaxed if no force is over 0.15 eV/Å. A learned potential proposes how the ions follow a strain or a field, and directions in which it slides are pinned. That can leave one cell's modulus a fifth too high. The moduli are Voigt's averages, an upper bound. Neighbours are counted within 1.32 times the cation's usual distance to its three nearest anions, and their means are over the cations. The mean bond length averages each kind of bond's median. The formation energy is from the elements' crystals and molecules, whose runs had their own cutoff and k-meshes, with no correction. The electrons' responses are plain r²SCAN's. The spectrum is of independent electrons on a finer mesh, with the empty bands raised by HSE06's shift. Tauc's line is fitted where α is 30,000 to 200,000 per cm, and no gap is given where it ends well below the cells' lowest transitions. The index is at 633 nm, from ε∞ in a finite field, with that spectrum's dispersion.", "check_against_measurements": {"summary": "Against measurements on dense films and bulk glasses of oxides and oxynitrides, this method's mean error, and its root-mean-square error in a change, were: density 1% low and 5% (45 cases); Young's modulus 18% low and 21% (29 cases); index 1% high and 3% (34 cases); dielectric constant κ 3% low and 37% (76 cases); Tauc gap 13% low and 23% (31 cases, and 1 with no value). Over amorphous materials of all sorts, they were 1% high and 2% for 50 bond lengths, and 1% high and 13% for 53 coordination numbers. No formation energy or thermal conductivity was compared.", "properties": {"density": {"bar": "met", "least_change_taken_as_resolved": "12%"}, "Young's modulus": {"bar": "missed, with an error in a change of 21% (23% among films), against a bar of 11% and 64% for predicting no change", "least_change_taken_as_resolved": "26%"}, "refractive index": {"bar": "missed, with an error in a change of 4.1% among films, against a bar of 3.5% and 19% for predicting no change", "least_change_taken_as_resolved": "7%"}, "dielectric constant κ": {"bar": "missed, with an error in a change of 37% (45% among films), against a bar of 15% and 90% for predicting no change", "least_change_taken_as_resolved": "57%"}, "Tauc gap": {"bar": "missed, with an error in a change of 23%, against a bar of 9% and 39% for predicting no change", "least_change_taken_as_resolved": "26%"}, "mean bond length": {"bar": "missed, with an error in a change of 2.7% among films, against a bar of 2% and 22% for predicting no change", "least_change_taken_as_resolved": "4%"}, "mean coordination number": {"bar": "missed, with an error in a change of 13% (15% among films), against a bar of 10% and 69% for predicting no change", "least_change_taken_as_resolved": "17%"}}}, "density_g_per_cm3": {"mean": 2.51, "standard_error": 0.06, "cells": 6}, "youngs_modulus_gpa": {"mean": 82.01, "standard_error": 2.565, "cells": 6}, "refractive_index": {"mean": 1.553, "standard_error": 0.022, "cells": 4}, "static_dielectric_constant": {"mean": 5.271, "standard_error": 0.285, "cells": 4}, "mean_coordination": {"mean": 4.095, "standard_error": 0.025, "cells": 6}, "mean_bond_length_angstrom": {"mean": 1.697, "standard_error": 0.004, "cells": 6}, "formation_energy_ev_per_atom": {"mean": -3.032, "standard_error": 0.002, "cells": 6}, "reuss_lower_bound_on_youngs_modulus_gpa": 72.166, "neighbours": {"Al": {"O": {"number": 4.119, "median_distance_angstrom": 1.775}}, "O": {"Al": {"number": 0.911, "median_distance_angstrom": 1.775}, "Si": {"number": 1.221, "median_distance_angstrom": 1.619}, "Ti": {"number": 0.142, "median_distance_angstrom": 1.872}}, "Si": {"O": {"number": 4.0, "median_distance_angstrom": 1.619}}, "Ti": {"O": {"number": 4.909, "median_distance_angstrom": 1.872}}}, "notes_on_the_results": {"remarks": ["HSE06's highest filled and lowest empty levels at Γ, which may be a defect's, lie 4.91, 4.51, 4.24, 5.44 eV apart in the cells. It puts the six levels on each side of the gap 1.34 eV further apart, on average, than r²SCAN does.", "No Tauc gap is given, since the fitted line ends below the cells' lowest transitions.", "The cells' own indices are 1.588, 1.536, 1.588, 1.496, and those cells' mean density is 2.483 g/cm³."]}, "run_times": ["melt and quench on the learned potential PET-MAD-S 1.6 (with VASP's single points, to correct its pressure), 6 runs (98 to 101 atoms): 4,562 to 8,018 s each on 4 vCPUs (AMD EPYC, Intel Xeon).", "r²SCAN+rVV10 relaxation in VASP, 6 runs (98 to 101 atoms): 219 to 543 s each on 16 vCPUs (AMD EPYC, Intel Xeon).", "r²SCAN response to a field in VASP, 4 runs (98 to 101 atoms): 1,116 to 1,881 s each on 16 vCPUs (AMD EPYC).", "r²SCAN+rVV10 force constants in VASP, 4 runs (98 to 101 atoms): 425 to 674 s each on 16 vCPUs (AMD EPYC).", "r²SCAN+rVV10 elastic constants in VASP, 6 runs (98 to 101 atoms): 938 to 1,543 s each on 16 vCPUs (AMD EPYC).", "HSE06 levels in VASP, 4 runs (98 to 101 atoms): 106 to 249 s each on 16 vCPUs (AMD EPYC).", "r²SCAN optical spectrum in VASP, 4 runs (98 to 101 atoms): 571 to 705 s each on 16 vCPUs (AMD EPYC)."]}